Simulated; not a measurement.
{"material": "amorphous Si₀.₆B₀.₄O₀.₇₂N₀.₇₂ on Ge", "family": "amorphous insulators on silicon, germanium and other cubic channels", "design": {"channel": "Ge", "host": "Si", "guest": "B", "share": 0.4, "nitrogen": 0.5}, "what": "one periodic stack of amorphous Si₀.₆B₀.₄O₀.₇₂N₀.₇₂ and Ge(001), with two interfaces", "formula": "B27Ge88N55O54Si40", "method": "A stack is periodic, with two abrupt interfaces on Ge(001), and has no native oxide, interlayer, hydrogen or fixed charge. The insulator has just enough extra anions to take the electrons of the faces' cut bonds. The insulator was melted and quenched between the faces by the learned potential PET-MAD, with every mass set to 25 u, under restraints that keep the channel whole, its back bonds free of anions, the anions apart and the film unpolarised. Then r²SCAN relaxed it for up to about eight steps at one k-point, with the channel's inner planes held, and lined up the two sides by the potentials at their atoms. The insulator's edges are medians over 6 cells of the glass alone, which PET-MAD quenched and r²SCAN relaxed. They are from PBE0 with 1/ε∞ of exact exchange, in one snapshot of PET-MAD's zero-point and 300 K vibrations. The channel's edges are HSE06's at r²SCAN's lattice, with the valence edge raised as spin–orbit coupling raises r²SCAN's. The code is our DFT code, but for the channel's lattice and spin–orbit shift and the glass's ε∞, which are VASP's.", "check_against_measurements": {"summary": "This method failed its check, against internal photoemission from one group on 12 channels and photoemission from seven groups on silicon. Between channels, a change in the insulator's conduction edge over the channel's valence edge was 0.68 eV off (root mean square), where 0.5 was allowed and predicting no change gives 0.70. A change of insulator was 0.69 eV off for electrons, against 0.64, and 0.87 for holes, against 0.92. Without silica, both were about twice as far off as predicting no change. Against internal photoemission, the conduction edges of insulators other than silica lay 0.5 eV too low on silicon, on average, and 0.5 eV too high on germanium. Barriers for holes were 0.7 eV too high on average, and Al₂O₃'s and HfO₂'s on silicon 0.9 to 2.3 eV too high. Nine of the alloy channels weren't compared, SiGe among them. The channel's gap, which the barrier for electrons subtracts, is unchecked, as are the density, the permittivity and the bonds.", "properties": {}}, "caveats": ["The potential feels no long-range field, and it sets where the ions near the interface end up, and so the interface's dipole. Melting eight pairs again in r²SCAN moved their mean barriers by up to 0.7 eV, and the standard errors leave that out.", "A stack has a gap if r²SCAN gives it over 0.3 eV at its one k-point. The others are averaged in, and the mean is unsound if they are the majority.", "By our own rule, a cell is partly crystallised if its cations' strongest Bragg peak is over half a perfect crystal's. Glassy ones have 0.15 to 0.4 of it, and some lie between.", "The hybrid's gaps of these glasses can miss those of real films by about 2 eV either way. Silica's is 9.9 eV against a measured 8.9 (Afanas'ev and Stesmans, 2000)."], "this_stack": {"electron_barrier_ev": null, "hole_barrier_ev": null, "r2scan_gap_at_one_k_point_ev": 0.081}, "mean_of_all_stacks": {"electron_barrier_ev": null, "hole_barrier_ev": null, "percent_with_a_gap": 10.0}, "partly_crystallised": false, "strongest_bragg_peak_of_the_cations": 0.195, "mean_atom_of_the_channel_faces": {"bonds_to_insulator_anions": 2.0, "bonds_to_insulator_cations": 0.062, "bonds_along_the_face": 0.125, "share_with_under_four_bonds": 0.062}, "largest_force_left_ev_angstrom": 0.384, "quench_ps": 13.8, "structure_from_learned_potential": {"lattice_angstrom": [[11.361, 0.0, 0.0], [0.0, 11.361, 0.0], [0.0, 0.0, 32.243]], "sites_fractional": [["Ge", 0.99, 0.994, 0.4471], ["Ge", 0.2965, 0.2883, 0.4608], ["Ge", 0.9919, 0.4498, 0.4364], ["Ge", 0.2791, 0.755, 0.4577], ["Ge", 0.5544, 0.0502, 0.4302], ["Ge", 0.7873, 0.2532, 0.4352], ["Ge", 0.507, 0.4858, 0.4423], ["Ge", 0.7631, 0.7569, 0.4563], ["Ge", 0.1548, 0.3655, 0.3971], ["Ge", 0.3792, 0.1498, 0.4003], ["Ge", 0.1432, 0.8758, 0.4076], ["Ge", 0.3896, 0.6393, 0.4021], ["Ge", 0.6419, 0.3793, 0.3939], ["Ge", 0.8872, 0.113, 0.3921], ["Ge", 0.6559, 0.8796, 0.3964], ["Ge", 0.8807, 0.6237, 0.403], ["Ge", 0.0099, 0.2553, 0.3529], ["Ge", 0.2563, 0.0067, 0.3576], ["Ge", 0.0099, 0.7516, 0.3579], ["Ge", 0.2609, 0.5106, 0.3545], ["Ge", 0.5058, 0.258, 0.3518], ["Ge", 0.7576, 0.0023, 0.3485], ["Ge", 0.5103, 0.7605, 0.3549], ["Ge", 0.7597, 0.5108, 0.3522], ["Ge", 0.125, 0.125, 0.3083], ["Ge", 0.375, 0.375, 0.3083], ["Ge", 0.125, 0.625, 0.3083], ["Ge", 0.375, 0.875, 0.3083], ["Ge", 0.625, 0.125, 0.3083], ["Ge", 0.875, 0.375, 0.3083], ["Ge", 0.625, 0.625, 0.3083], ["Ge", 0.875, 0.875, 0.3083], ["Ge", 0.0, 0.0, 0.2643], ["Ge", 0.25, 0.25, 0.2643], ["Ge", 0.0, 0.5, 0.2643], ["Ge", 0.25, 0.75, 0.2643], ["Ge", 0.5, 0.0, 0.2643], ["Ge", 0.75, 0.25, 0.2643], ["Ge", 0.5, 0.5, 0.2643], ["Ge", 0.75, 0.75, 0.2643], ["Ge", 0.125, 0.375, 0.2202], ["Ge", 0.375, 0.125, 0.2202], ["Ge", 0.125, 0.875, 0.2202], ["Ge", 0.375, 0.625, 0.2202], ["Ge", 0.625, 0.375, 0.2202], ["Ge", 0.875, 0.125, 0.2202], ["Ge", 0.625, 0.875, 0.2202], ["Ge", 0.875, 0.625, 0.2202], ["Ge", 0.0, 0.25, 0.1762], ["Ge", 0.25, 0.0, 0.1762], ["Ge", 0.0, 0.75, 0.1762], ["Ge", 0.25, 0.5, 0.1762], ["Ge", 0.5, 0.25, 0.1762], ["Ge", 0.75, 0.0, 0.1762], ["Ge", 0.5, 0.75, 0.1762], ["Ge", 0.75, 0.5, 0.1762], ["Ge", 0.125, 0.125, 0.1321], ["Ge", 0.375, 0.375, 0.1321], ["Ge", 0.125, 0.625, 0.1321], ["Ge", 0.375, 0.875, 0.1321], ["Ge", 0.625, 0.125, 0.1321], ["Ge", 0.875, 0.375, 0.1321], ["Ge", 0.625, 0.625, 0.1321], ["Ge", 0.875, 0.875, 0.1321], ["Ge", 0.9998, 0.9957, 0.086], ["Ge", 0.2422, 0.2653, 0.0897], ["Ge", 0.9963, 0.5073, 0.0871], ["Ge", 0.2397, 0.7656, 0.0872], ["Ge", 0.4965, 0.9965, 0.0888], ["Ge", 0.7583, 0.244, 0.0936], ["Ge", 0.4989, 0.5054, 0.0893], ["Ge", 0.7506, 0.7503, 0.0826], ["Ge", 0.1244, 0.3921, 0.0424], ["Ge", 0.3681, 0.1344, 0.0516], ["Ge", 0.1207, 0.885, 0.0346], ["Ge", 0.3831, 0.6525, 0.0491], ["Ge", 0.6393, 0.3761, 0.0556], ["Ge", 0.8728, 0.1263, 0.0463], ["Ge", 0.6177, 0.8819, 0.0383], ["Ge", 0.874, 0.6145, 0.0362], ["Ge", 0.9865, 0.2627, 0.0035], ["Ge", 0.2077, 0.0799, 0.0019], ["Ge", 0.0284, 0.7148, 0.9884], ["Ge", 0.2611, 0.5368, 0.0052], ["Ge", 0.5489, 0.2128, 0.0201], ["Ge", 0.7015, 0.0575, 0.0054], ["Ge", 0.4679, 0.7776, 0.9922], ["Ge", 0.7673, 0.4451, 0.9991], ["O", 0.0531, 0.8597, 0.7141], ["B", 0.3229, 0.7278, 0.7754], ["O", 0.2786, 0.1614, 0.6961], ["O", 0.0334, 0.0375, 0.5918], ["B", 0.6521, 0.9289, 0.8519], ["Si", 0.566, 0.2843, 0.494], ["N", 0.7477, 0.0759, 0.6845], ["B", 0.2272, 0.7501, 0.9429], ["Si", 0.0193, 0.9718, 0.7428], ["B", 0.1635, 0.3903, 0.5282], ["Si", 0.9068, 0.5393, 0.6623], ["B", 0.3323, 0.6735, 0.5208], ["Si", 0.7716, 0.5714, 0.7412], ["O", 0.3589, 0.4318, 0.4529], ["O", 0.3375, 0.0877, 0.9686], ["O", 0.1246, 0.9658, 0.8394], ["N", 0.2826, 0.0063, 0.8951], ["N", 0.6005, 0.4315, 0.4899], ["O", 0.5536, 0.4139, 0.7636], ["Si", 0.9731, 0.9062, 0.5968], ["N", 0.8032, 0.496, 0.5554], ["B", 0.7969, 0.6248, 0.8949], ["Si", 0.624, 0.0798, 0.6535], ["O", 0.9582, 0.7317, 0.9376], ["O", 0.8998, 0.1915, 0.8421], ["B", 0.3705, 0.701, 0.8489], ["N", 0.5486, 0.2755, 0.9673], ["Si", 0.0386, 0.7429, 0.8951], ["N", 0.9354, 0.3141, 0.4638], ["O", 0.7907, 0.8341, 0.8067], ["Si", 0.5038, 0.4173, 0.9606], ["Si", 0.7758, 0.9352, 0.6663], ["Si", 0.9499, 0.5518, 0.56], ["B", 0.3738, 0.7912, 0.6657], ["N", 0.4453, 0.1962, 0.5833], ["O", 0.1517, 0.811, 0.9163], ["Si", 0.4191, 0.9012, 0.8185], ["B", 0.6286, 0.6091, 0.9473], ["B", 0.3231, 0.8834, 0.8966], ["Si", 0.5057, 0.5811, 0.6413], ["Si", 0.7206, 0.4724, 0.6015], ["O", 0.4114, 0.4947, 0.6183], ["O", 0.0792, 0.656, 0.6765], ["O", 0.4881, 0.4259, 0.8383], ["N", 0.2175, 0.6945, 0.7524], ["N", 0.4793, 0.1072, 0.6679], ["Si", 0.5388, 0.8456, 0.6192], ["B", 0.8397, 0.1326, 0.707], ["O", 0.3868, 0.4498, 0.9877], ["Si", 0.7925, 0.9201, 0.5171], ["Si", 0.3011, 0.2332, 0.5696], ["Si", 0.3053, 0.5143, 0.5838], ["Si", 0.7663, 0.2573, 0.8487], ["Si", 0.5888, 0.241, 0.5828], ["Si", 0.5168, 0.8701, 0.4996], ["O", 0.4891, 0.1254, 0.9071], ["Si", 0.3993, 0.4768, 0.8732], ["O", 0.8826, 0.9213, 0.6352], ["N", 0.3973, 0.9002, 0.689], ["N", 0.3858, 0.8454, 0.771], ["B", 0.7297, 0.0703, 0.9063], ["Si", 0.6029, 0.1857, 0.9298], ["Si", 0.7006, 0.529, 0.5137], ["N", 0.0875, 0.8171, 0.6142], ["O", 0.5071, 0.9829, 0.5322], ["Si", 0.1325, 0.5026, 0.8544], ["Si", 0.7612, 0.3516, 0.6853], ["N", 0.6883, 0.071, 0.9498], ["N", 0.9601, 0.589, 0.6143], ["O", 0.4657, 0.4235, 0.9133], ["N", 0.5762, 0.8809, 0.8224], ["N", 0.0772, 0.4897, 0.5322], ["O", 0.4298, 0.2376, 0.7974], ["Si", 0.1417, 0.1595, 0.7073], ["Si", 0.3741, 0.0029, 0.6503], ["Si", 0.5356, 0.3355, 0.8042], ["Si", 0.0942, 0.6626, 0.6244], ["N", 0.2257, 0.9895, 0.6381], ["Si", 0.225, 0.0623, 0.8481], ["O", 0.9688, 0.4552, 0.7004], ["Si", 0.5497, 0.4, 0.713], ["N", 0.2558, 0.4211, 0.8671], ["Si", 0.0155, 0.2758, 0.8317], ["B", 0.6118, 0.6653, 0.5752], ["O", 0.4384, 0.0833, 0.7479], ["B", 0.9019, 0.4473, 0.8708], ["Si", 0.4218, 0.049, 0.5643], ["O", 0.023, 0.6516, 0.7562], ["Si", 0.097, 0.7247, 0.7198], ["N", 0.7864, 0.062, 0.5192], ["O", 0.7671, 0.6054, 0.4787], ["O", 0.3746, 0.6025, 0.5505], ["O", 0.2969, 0.2391, 0.9024], ["O", 0.5256, 0.5194, 0.6869], ["Si", 0.3517, 0.1164, 0.92], ["N", 0.3474, 0.7965, 0.9354], ["N", 0.1521, 0.3019, 0.4947], ["B", 0.1893, 0.8671, 0.6339], ["O", 0.7173, 0.6562, 0.9246], ["N", 0.9709, 0.8161, 0.8533], ["B", 0.7771, 0.7367, 0.7126], ["O", 0.6003, 0.9113, 0.7446], ["O", 0.6183, 0.3736, 0.5968], ["N", 0.9954, 0.6741, 0.5287], ["O", 0.0466, 0.1219, 0.4754], ["N", 0.3988, 0.6263, 0.8846], ["O", 0.2015, 0.2121, 0.6065], ["N", 0.4345, 0.9503, 0.6057], ["N", 0.8753, 0.3493, 0.9781], ["B", 0.4271, 0.6933, 0.921], ["N", 0.9568, 0.3486, 0.7848], ["O", 0.2606, 0.7805, 0.6527], ["O", 0.1037, 0.2821, 0.7277], ["O", 0.9148, 0.0582, 0.7287], ["O", 0.8308, 0.5259, 0.7834], ["O", 0.7196, 0.4489, 0.7219], ["B", 0.8647, 0.4237, 0.8019], ["N", 0.8339, 0.6336, 0.6972], ["O", 0.4742, 0.9394, 0.4578], ["O", 0.6274, 0.2996, 0.6857], ["N", 0.6531, 0.1762, 0.4648], ["O", 0.1338, 0.0573, 0.7426], ["N", 0.8103, 0.4017, 0.8437], ["N", 0.6696, 0.8401, 0.4983], ["O", 0.2917, 0.096, 0.5477], ["O", 0.4277, 0.2474, 0.4931], ["O", 0.7967, 0.6919, 0.8598], ["O", 0.8005, 0.8502, 0.7051], ["Si", 0.6659, 0.8241, 0.7799], ["N", 0.3994, 0.7684, 0.5007], ["N", 0.0199, 0.4034, 0.8634], ["N", 0.804, 0.4344, 0.6443], ["N", 0.6414, 0.2276, 0.5346], ["B", 0.0298, 0.9033, 0.8266], ["N", 0.716, 0.1975, 0.8939], ["N", 0.4725, 0.7293, 0.6491], ["N", 0.3581, 0.659, 0.8094], ["N", 0.1968, 0.5834, 0.6048], ["N", 0.2664, 0.3796, 0.5562], ["N", 0.8939, 0.8592, 0.5546], ["O", 0.9889, 0.9217, 0.7879], ["N", 0.1579, 0.2099, 0.846], ["N", 0.3561, 0.0445, 0.8183], ["Si", 0.974, 0.3397, 0.7307], ["B", 0.9412, 0.786, 0.5218], ["N", 0.8584, 0.2582, 0.709], ["N", 0.8941, 0.8448, 0.4819], ["O", 0.0998, 0.6198, 0.8811], ["N", 0.6347, 0.5952, 0.6123], ["N", 0.6999, 0.703, 0.7485], ["B", 0.0406, 0.2429, 0.4778], ["O", 0.8729, 0.5319, 0.8995], ["O", 0.5856, 0.7825, 0.5777], ["B", 0.1037, 0.6105, 0.517], ["N", 0.1849, 0.662, 0.9724], ["B", 0.7022, 0.142, 0.5091], ["O", 0.6133, 0.6197, 0.537], ["B", 0.2348, 0.2923, 0.8713], ["Si", 0.1301, 0.0971, 0.6218], ["Si", 0.4591, 0.923, 0.7352], ["O", 0.6531, 0.2573, 0.8158], ["B", 0.1296, 0.6242, 0.7752], ["O", 0.6602, 0.1546, 0.6134], ["B", 0.8517, 0.781, 0.839], ["N", 0.6397, 0.928, 0.6447], ["N", 0.0999, 0.1729, 0.9803], ["Si", 0.4141, 0.1828, 0.7054], ["N", 0.5189, 0.6775, 0.9501], ["N", 0.6329, 0.4998, 0.9691], ["B", 0.4066, 0.1244, 0.7895], ["N", 0.3591, 0.8294, 0.8591], ["N", 0.7212, 0.9743, 0.8792], ["N", 0.2144, 0.6612, 0.5013], ["O", 0.4279, 0.3186, 0.7133], ["O", 0.0665, 0.1383, 0.6655], ["O", 0.137, 0.547, 0.8067]]}, "structure_after_r2scan": {"lattice_angstrom": [[11.361, 0.0, 0.0], [0.0, 11.361, 0.0], [0.0, 0.0, 32.243]], "sites_fractional": [["Ge", 0.9729, 0.9723, 0.4463], ["Ge", 0.286, 0.2702, 0.4538], ["Ge", 0.996, 0.4408, 0.4542], ["Ge", 0.2666, 0.749, 0.455], ["Ge", 0.5464, 0.0399, 0.4296], ["Ge", 0.779, 0.2425, 0.4345], ["Ge", 0.4943, 0.473, 0.4395], ["Ge", 0.7488, 0.747, 0.4541], ["Ge", 0.1349, 0.3718, 0.3972], ["Ge", 0.376, 0.1372, 0.3966], ["Ge", 0.1337, 0.8723, 0.4071], ["Ge", 0.3804, 0.6329, 0.402], ["Ge", 0.6397, 0.3755, 0.3937], ["Ge", 0.8787, 0.1015, 0.3927], ["Ge", 0.646, 0.8729, 0.3943], ["Ge", 0.8827, 0.6159, 0.4047], ["Ge", 0.0039, 0.248, 0.3539], ["Ge", 0.2497, 0.0003, 0.3561], ["Ge", 0.006, 0.7472, 0.3578], ["Ge", 0.255, 0.5053, 0.3544], ["Ge", 0.5043, 0.2541, 0.3516], ["Ge", 0.7512, 0.9963, 0.3476], ["Ge", 0.5029, 0.7535, 0.3543], ["Ge", 0.7595, 0.5079, 0.3529], ["Ge", 0.125, 0.125, 0.3083], ["Ge", 0.375, 0.375, 0.3083], ["Ge", 0.125, 0.625, 0.3083], ["Ge", 0.375, 0.875, 0.3083], ["Ge", 0.625, 0.125, 0.3083], ["Ge", 0.875, 0.375, 0.3083], ["Ge", 0.625, 0.625, 0.3083], ["Ge", 0.875, 0.875, 0.3083], ["Ge", 0.0, 0.0, 0.2643], ["Ge", 0.25, 0.25, 0.2643], ["Ge", 0.0, 0.5, 0.2643], ["Ge", 0.25, 0.75, 0.2643], ["Ge", 0.5, 0.0, 0.2643], ["Ge", 0.75, 0.25, 0.2643], ["Ge", 0.5, 0.5, 0.2643], ["Ge", 0.75, 0.75, 0.2643], ["Ge", 0.125, 0.375, 0.2202], ["Ge", 0.375, 0.125, 0.2202], ["Ge", 0.125, 0.875, 0.2202], ["Ge", 0.375, 0.625, 0.2202], ["Ge", 0.625, 0.375, 0.2202], ["Ge", 0.875, 0.125, 0.2202], ["Ge", 0.625, 0.875, 0.2202], ["Ge", 0.875, 0.625, 0.2202], ["Ge", 0.0, 0.25, 0.1762], ["Ge", 0.25, 0.0, 0.1762], ["Ge", 0.0, 0.75, 0.1762], ["Ge", 0.25, 0.5, 0.1762], ["Ge", 0.5, 0.25, 0.1762], ["Ge", 0.75, 0.0, 0.1762], ["Ge", 0.5, 0.75, 0.1762], ["Ge", 0.75, 0.5, 0.1762], ["Ge", 0.125, 0.125, 0.1321], ["Ge", 0.375, 0.375, 0.1321], ["Ge", 0.125, 0.625, 0.1321], ["Ge", 0.375, 0.875, 0.1321], ["Ge", 0.625, 0.125, 0.1321], ["Ge", 0.875, 0.375, 0.1321], ["Ge", 0.625, 0.625, 0.1321], ["Ge", 0.875, 0.875, 0.1321], ["Ge", 0.9959, 0.9958, 0.0854], ["Ge", 0.241, 0.2635, 0.0894], ["Ge", 0.9926, 0.5086, 0.0863], ["Ge", 0.2398, 0.7639, 0.0867], ["Ge", 0.4924, 0.9963, 0.088], ["Ge", 0.756, 0.2442, 0.0924], ["Ge", 0.4999, 0.5024, 0.0894], ["Ge", 0.7456, 0.7484, 0.0816], ["Ge", 0.113, 0.3821, 0.0424], ["Ge", 0.3588, 0.1289, 0.0501], ["Ge", 0.1152, 0.8828, 0.0339], ["Ge", 0.3727, 0.6349, 0.0493], ["Ge", 0.6296, 0.3674, 0.0528], ["Ge", 0.8629, 0.1203, 0.044], ["Ge", 0.6061, 0.8745, 0.0368], ["Ge", 0.8597, 0.6051, 0.0341], ["Ge", 0.9791, 0.2541, 0.0008], ["Ge", 0.1966, 0.0745, 0.0008], ["Ge", 0.0151, 0.713, 0.9892], ["Ge", 0.2459, 0.525, 0.005], ["Ge", 0.5348, 0.2056, 0.0178], ["Ge", 0.6849, 0.0503, 0.003], ["Ge", 0.4633, 0.7457, 0.9922], ["Ge", 0.7589, 0.4277, 0.996], ["O", 0.0261, 0.8422, 0.708], ["B", 0.2893, 0.7181, 0.777], ["O", 0.2481, 0.1477, 0.6939], ["O", 0.0047, 0.0233, 0.5902], ["B", 0.6247, 0.9129, 0.8526], ["Si", 0.5483, 0.2713, 0.4921], ["N", 0.7181, 0.0623, 0.6828], ["B", 0.2267, 0.73, 0.9479], ["Si", 0.9904, 0.9517, 0.7382], ["B", 0.1522, 0.3716, 0.5189], ["Si", 0.8725, 0.5273, 0.6616], ["B", 0.3134, 0.6663, 0.5187], ["Si", 0.7431, 0.5595, 0.7409], ["O", 0.3461, 0.4164, 0.4466], ["O", 0.316, 0.0673, 0.9639], ["O", 0.0924, 0.9722, 0.8285], ["N", 0.2301, 0.0075, 0.8908], ["N", 0.5802, 0.4185, 0.4883], ["O", 0.5235, 0.4022, 0.7599], ["Si", 0.9456, 0.8924, 0.5966], ["N", 0.7734, 0.4892, 0.5537], ["B", 0.7965, 0.622, 0.9014], ["Si", 0.5942, 0.0661, 0.6522], ["O", 0.9599, 0.7407, 0.9357], ["O", 0.8753, 0.1856, 0.8408], ["B", 0.3358, 0.6938, 0.8515], ["N", 0.5195, 0.2613, 0.964], ["Si", 0.0334, 0.7417, 0.8928], ["N", 0.926, 0.2906, 0.4643], ["O", 0.7628, 0.8151, 0.8087], ["Si", 0.489, 0.4067, 0.9569], ["Si", 0.7457, 0.9212, 0.6654], ["Si", 0.9132, 0.5526, 0.5608], ["B", 0.3465, 0.7775, 0.6648], ["N", 0.4184, 0.1817, 0.5796], ["O", 0.1639, 0.8026, 0.913], ["Si", 0.3894, 0.8908, 0.82], ["B", 0.6314, 0.5941, 0.9482], ["B", 0.2466, 0.8821, 0.8887], ["Si", 0.4713, 0.5682, 0.639], ["Si", 0.6874, 0.4589, 0.5999], ["O", 0.3663, 0.4898, 0.6174], ["O", 0.0666, 0.6357, 0.6728], ["O", 0.4639, 0.4241, 0.8338], ["N", 0.1899, 0.683, 0.7505], ["N", 0.4488, 0.0939, 0.6656], ["Si", 0.5099, 0.8321, 0.6177], ["B", 0.8103, 0.1185, 0.7055], ["O", 0.3711, 0.4502, 0.9814], ["Si", 0.7772, 0.9109, 0.5154], ["Si", 0.2744, 0.2166, 0.5658], ["Si", 0.2729, 0.503, 0.5786], ["Si", 0.7421, 0.2514, 0.8484], ["Si", 0.5619, 0.2245, 0.5808], ["Si", 0.5023, 0.8591, 0.4988], ["O", 0.4582, 0.1078, 0.9026], ["Si", 0.3814, 0.4716, 0.8716], ["O", 0.8523, 0.9059, 0.6338], ["N", 0.3693, 0.8851, 0.6884], ["N", 0.3548, 0.834, 0.7719], ["B", 0.7027, 0.0574, 0.904], ["Si", 0.5701, 0.169, 0.927], ["Si", 0.6743, 0.5203, 0.5114], ["N", 0.0607, 0.8032, 0.6119], ["O", 0.4878, 0.9712, 0.5311], ["Si", 0.1141, 0.4968, 0.8514], ["Si", 0.7322, 0.34, 0.6844], ["N", 0.6595, 0.0573, 0.9472], ["N", 0.9271, 0.5826, 0.6137], ["O", 0.4559, 0.411, 0.9086], ["N", 0.5455, 0.8644, 0.8238], ["N", 0.0642, 0.472, 0.5129], ["O", 0.4128, 0.2257, 0.7952], ["Si", 0.1111, 0.1456, 0.7056], ["Si", 0.3451, 0.988, 0.6494], ["Si", 0.5131, 0.3285, 0.8022], ["Si", 0.0672, 0.6494, 0.6211], ["N", 0.1972, 0.9756, 0.6357], ["Si", 0.1923, 0.064, 0.8428], ["O", 0.938, 0.4402, 0.6973], ["Si", 0.5162, 0.3847, 0.7103], ["N", 0.2373, 0.4159, 0.8641], ["Si", 0.9904, 0.2713, 0.8297], ["B", 0.5791, 0.6529, 0.5721], ["O", 0.411, 0.0696, 0.746], ["B", 0.8851, 0.4404, 0.8708], ["Si", 0.3967, 0.0333, 0.5626], ["O", 0.9959, 0.6328, 0.7507], ["Si", 0.0737, 0.7087, 0.7163], ["N", 0.771, 0.0521, 0.5148], ["O", 0.7401, 0.5926, 0.4748], ["O", 0.3522, 0.5881, 0.547], ["O", 0.2733, 0.232, 0.8988], ["O", 0.495, 0.5031, 0.6833], ["Si", 0.3195, 0.1045, 0.916], ["N", 0.3472, 0.7597, 0.9482], ["N", 0.1436, 0.2741, 0.4889], ["B", 0.1626, 0.8534, 0.6317], ["O", 0.7346, 0.647, 0.9364], ["N", 0.9559, 0.8112, 0.8513], ["B", 0.7471, 0.7251, 0.7123], ["O", 0.5708, 0.8955, 0.7457], ["O", 0.5881, 0.3587, 0.5933], ["N", 0.9745, 0.6596, 0.5265], ["O", 0.0306, 0.094, 0.4766], ["N", 0.3798, 0.6202, 0.8852], ["O", 0.172, 0.1962, 0.6014], ["N", 0.4056, 0.9366, 0.6041], ["N", 0.8654, 0.3339, 0.9724], ["B", 0.4205, 0.6769, 0.9233], ["N", 0.9258, 0.341, 0.783], ["O", 0.2359, 0.7664, 0.6486], ["O", 0.0712, 0.2666, 0.7264], ["O", 0.887, 0.0418, 0.7254], ["O", 0.7999, 0.517, 0.7836], ["O", 0.6943, 0.4375, 0.7205], ["B", 0.8368, 0.4157, 0.8021], ["N", 0.8042, 0.6223, 0.6961], ["O", 0.4638, 0.9288, 0.4562], ["O", 0.5985, 0.2878, 0.6834], ["N", 0.6381, 0.1677, 0.4623], ["O", 0.1044, 0.0381, 0.7385], ["N", 0.7892, 0.3957, 0.845], ["N", 0.6564, 0.8301, 0.4958], ["O", 0.2686, 0.0791, 0.5436], ["O", 0.4114, 0.2337, 0.4882], ["O", 0.7819, 0.6913, 0.8669], ["O", 0.7709, 0.8382, 0.7044], ["Si", 0.638, 0.8089, 0.7816], ["N", 0.3838, 0.7591, 0.4983], ["N", 0.001, 0.3982, 0.8607], ["N", 0.7717, 0.423, 0.6422], ["N", 0.6187, 0.2108, 0.5329], ["B", 0.005, 0.8936, 0.8211], ["N", 0.6848, 0.1837, 0.8908], ["N", 0.4442, 0.7163, 0.6469], ["N", 0.3184, 0.6525, 0.8122], ["N", 0.1488, 0.5716, 0.5889], ["N", 0.2427, 0.3652, 0.5509], ["N", 0.8727, 0.8445, 0.553], ["O", 0.9611, 0.8915, 0.7819], ["N", 0.1343, 0.21, 0.8409], ["N", 0.3287, 0.0364, 0.8166], ["Si", 0.9428, 0.3275, 0.7298], ["B", 0.9258, 0.7764, 0.5205], ["N", 0.8289, 0.2441, 0.7072], ["N", 0.885, 0.8405, 0.48], ["O", 0.0875, 0.6181, 0.877], ["N", 0.5971, 0.5789, 0.6082], ["N", 0.6706, 0.6908, 0.7479], ["B", 0.0278, 0.2149, 0.4764], ["O", 0.8668, 0.5254, 0.8997], ["O", 0.5529, 0.7698, 0.5752], ["B", 0.0883, 0.6027, 0.5143], ["N", 0.1632, 0.6465, 0.9721], ["B", 0.6839, 0.1302, 0.5074], ["O", 0.5873, 0.6134, 0.5329], ["B", 0.2131, 0.2885, 0.8683], ["Si", 0.102, 0.0838, 0.62], ["Si", 0.4297, 0.9079, 0.7356], ["O", 0.635, 0.2569, 0.8126], ["B", 0.1008, 0.6096, 0.7717], ["O", 0.6314, 0.1371, 0.6111], ["B", 0.8321, 0.7731, 0.8419], ["N", 0.6112, 0.9141, 0.6427], ["N", 0.09, 0.1638, 0.9757], ["Si", 0.3837, 0.1669, 0.704], ["N", 0.5254, 0.6629, 0.9467], ["N", 0.6252, 0.4786, 0.9647], ["B", 0.3837, 0.1138, 0.7886], ["N", 0.318, 0.8243, 0.8602], ["N", 0.7, 0.9612, 0.8768], ["N", 0.1953, 0.6618, 0.499], ["O", 0.396, 0.3037, 0.71], ["O", 0.0388, 0.1287, 0.6628], ["O", 0.1064, 0.5317, 0.8028]]}, "definitions": "The barrier for holes is the channel's valence edge less the insulator's, and that for electrons is the insulator's conduction edge less the channel's. By our own rule, the glass's valence edge passes over one filled level for every 20 anions, which in oxides usually puts it 0.2 to 0.7 eV under the highest, and with nitrogen can put it further. Its conduction edge passes over up to as many empty levels that are spread over fewer than ten atoms.", "notes_on_the_results": {"why_null": "Most of this design's stacks have no gap, so charge can cross their interfaces and pin the line-up. The mean barriers are left null, as are those of each stack with no gap."}, "run_times": ["r²SCAN and HSE06 on the channel's crystal in our DFT code (8 atoms): 44 s on 16 vCPUs (Intel Xeon).", "melt, quench and vibrations of the glass with PET-MAD, 6 runs (134 atoms): 2,565 to 3,136 s each on 4 vCPUs (AMD EPYC).", "r²SCAN relaxation of the glass in our DFT code, 6 runs (134 atoms): 119 to 272 s each on 16 vCPUs (AMD EPYC).", "levels of the glass in our DFT code, once with HSE06 and twice with dielectric-dependent PBE0, 6 runs (134 atoms): 158 to 208 s each on 16 vCPUs (AMD EPYC).", "melt and quench of the insulator on the channel with PET-MAD, 10 runs (264 atoms): 632 to 1,518 s each on 16 vCPUs (AMD EPYC, Intel Xeon).", "r²SCAN relaxation of the stack in our DFT code, 10 runs (264 atoms): 298 to 759 s each on 16 vCPUs (AMD EPYC, Intel Xeon)."]}